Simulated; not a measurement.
{"formula": "Tl2NpTa3O12", "space_group": "R-3m", "property": "electric field gradients and quadrupole couplings", "method": {"name": "r²SCAN", "program": "dft", "known_error": "In our tests on 74 crystals, 83 quadrupole couplings of various elements lay typically 10% from the measured ones, and within 25% four times in five, though small ones can be far off."}, "notes": ["The gradients are for atoms at rest. Vzz is the tensor's principal value of largest size. A coupling is the size of eQVzz/h, for the isotope's tabulated quadrupole moment Q (Stone, IAEA, INDC(NDS)-0833, 2021). A site's number counts its element's sites in the structure's order. The gradients are calculated with harder PAW data than usual, which can change the gradients at elements other than Np by about a tenth.", "Spin–orbit coupling is left out, which can move the gradients at and beside Tl, Np and Ta. In our tests it moved some heavy elements' by next to nothing, and Bi's in Bi₂Se₃ by over half.", "The remaining notes are on the crystal's structure and ground state.", "Where empty 5f levels set the gap, that in r²SCAN can be far narrower than a hybrid functional's, and we haven't tested it against measurement.", "With spin–orbit coupling a gap in r²SCAN is usually too narrow, so it needn't be nearer the real one than the gap without."], "caution": "Some of these results are doubtful; see the notes after them.", "values": {"sites": {"Tl": {"Vzz_1e21_V_per_m2": 2.78, "asymmetry": 0.0}, "Np": {"Vzz_1e21_V_per_m2": -4.4, "asymmetry": 0.0, "Vzz_axis": "along c"}, "Ta": {"Vzz_1e21_V_per_m2": 25.1, "asymmetry": 0.11, "isotope": "181Ta", "quadrupole_coupling_size_MHz": 1924, "highest_NQR_line_MHz": 412}, "O1": {"Vzz_1e21_V_per_m2": -1.17, "asymmetry": 0.85, "isotope": "17O", "quadrupole_coupling_size_MHz": 0.727, "highest_NQR_line_MHz": 0.197}, "O2": {"Vzz_1e21_V_per_m2": 3.73, "asymmetry": 0.06, "isotope": "17O", "quadrupole_coupling_size_MHz": 2.31, "highest_NQR_line_MHz": 0.693}}}, "structure": {"cell": {"a": 7.379, "c": 18.807}, "sites": [["Tl", "6c", 0, 0, 0.4054], ["Np", "3a", 0, 0, 0], ["Ta", "9d", 0.5, 0, 0.5], ["O", "18h", 0.1267, 0.8733, 0.1853], ["O", "18h", 0.1266, 0.8734, 0.937]], "relaxed_in": "r²SCAN", "starting_structure": "a calculated one from the Alexandria database"}, "ground_state": {"method": "r²SCAN", "program": "dft", "energy_above_hull_meV_per_atom": 70, "magnetic_order": "none"}, "notes_on_the_results": {"notes": ["Where the asymmetry is near 1, Vzz's sign and axis say little."]}, "run_times": {"this_property": ["r²SCAN single point with electric field gradients (18 atoms, 5×5×5 k-mesh, 800 eV cutoff): 81 s on 4 vCPUs (Intel Xeon)."]}}